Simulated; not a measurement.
{"subject": "SiGe with C on 3.12% of the Ge sites (7.3×10²⁰ cm⁻³)", "series": ["Dopants on 3.12% of the Ge sites of SiGe (7.3×10²⁰ cm⁻³)", "C on Ge in SiGe"], "host": {"name": "SiGe", "space_group": "F-43m", "conventional_vectors_ang": {"a": [5.547, 0.0, 0.0], "b": [0.0, 5.547, 0.0], "c": [0.0, 0.0, 5.547]}, "about": "Its lattice was relaxed beforehand in our DFT code, with r²SCAN. It's an ordered model of an alloy whose real crystals are usually disordered.", "conduction_edge_at": "0.83 of the way from Γ to X", "valence_edge_at": "Γ"}, "cell": {"about": "One neutral dopant in a periodic cell with the undoped lattice, so the dopants form an ordered array, all of them substitutional, with no pairs, clusters or compensating defects. It doesn't show whether so much can be dissolved, or how much of it would be active in a real sample. In particular, one neutral dopant can't form a negative DX centre by taking another's electron.", "formula": "Ge31Si32C", "nearest_dopants_apart_ang": 11.1, "vectors_ang": [[11.094, 0.0, 0.0], [0.0, 11.094, 0.0], [0.0, 0.0, 11.094]]}, "structure": {"method": "r²SCAN in VASP 6.6.1 (our patched build), on a k-mesh of 3×3×3, through Γ, with our own optimiser. PBEsol first relaxed 6 starts with no symmetry in a cell of 64 atoms: the dopant on its site, with its neighbours moved out or in, with a bond broken in either of two ways, and shaken. r²SCAN then relaxed the lowest few there, each with the symmetry that it nearly had, and the best once more with no symmetry and a bond stretched. A form with less symmetry is taken only if it's lower by about 0.03 eV. In r²SCAN, a dopant whose valence differs from the replaced atom's began with a moment, and unless one is given lost it, or was lower without it. A hybrid's own relaxation, which wasn't run, might trap a carrier that this leaves free.", "site": "Ge site, beside 4 Si", "point_group": "-43m", "keeps_the_site's_symmetry": true, "dopant's_move_ang": 0.0, "bonds_ang": ["Si 2.033", "Si 2.033", "Si 2.033", "Si 2.033"], "the_replaced_atom's_bonds_ang": ["Si 2.402", "Si 2.402", "Si 2.402", "Si 2.402"], "atoms_near_the_dopant_ang": ["C 0.000 0.000 0.000", "Si -1.174 -1.174 1.174", "Si -1.174 1.174 -1.174", "Si 1.174 -1.174 -1.174", "Si 1.174 1.174 1.174", "Ge -0.005 2.702 2.702", "Ge 0.006 2.702 -2.702", "Ge 0.006 -2.702 2.702", "Ge -0.005 -2.702 -2.702", "Ge 2.702 -0.005 2.702", "Ge 2.702 0.006 -2.702", "Ge 2.702 2.702 -0.005", "Ge 2.702 -2.702 0.006", "Ge -2.702 0.006 2.702", "Ge -2.702 -0.005 -2.702", "Ge -2.702 2.702 0.006", "Ge -2.702 -2.702 -0.005"]}, "lattice_strain": {"method": "r²SCAN in VASP 6.6.1 (our patched build): the doped cell's stress, less the undoped cell's and corrected for the plane waves' cutoff and the forces left on its atoms, over the host's stiffness. This is the strain that would free the cell, to first order, averaged over the dopant's orientations. It includes the free carriers' own effect. The bands below are at the undoped lattice, and the gap's further change is the undoped host's under this strain, in r²SCAN.", "known_error": "Against measured lattices, for 17 dopants in Si, Ge, diamond, GaAs, GaSb and two oxides, the median error in the strain over the dopants' density was 0.25 Å³, or 9%, with every sign right, which passed our check. In those oxides, Nb's in SrTiO₃ was 1% too large, and Sn's in In₂O₃ 37% too small. It has no layered host.", "mean_linear_strain_percent": -0.672, "linear_strain_over_the_dopants'_density_ang3": -9.18, "gap's_further_change_eV": -0.031}, "bands": {"method": "Each method is a self-consistent run in VASP 6.6.1 (our patched build) on the structure above, with a Gaussian smearing of 0.08 eV and no spin–orbit coupling. Our own script unfolds its orbitals by projecting them on the host's Bloch states. A doped cell's band edge is where most of the weight of the host's edge state has gone, so the dopant's own states may lie in the gap beyond it. Where the dopant splits degenerate states, an edge or valley is the mean of those that fold onto one k-point of the cell. Changes are from the same cell with no dopant, and an edge's own shift is against the mean potential at the cores of the host's atoms beyond the dopant's neighbours. A share on an atom is that of the weight within all the atoms' spheres. Carriers count as free where over half of their orbital (or 35%, if that gives a whole number of them) lies on the host's few states nearest the edge, or nearly all on its nearest dozen, and the edge itself holds some. Two filled orbitals that share one such state evenly count as one. The plane waves reach 430 eV, with the PAW files C_GW, Ge_GW and Si_GW. The array folds host states near the conduction edge onto each other, and the dopant's self-consistent potential mixes them. The scattering potential is the root-mean-square matrix element between those that first become nearly level, about 0.04 eV from the edge and 0.57 Å⁻¹ apart, times the cell's volume. Where a second band is nearly level at the same wavevector, the mean includes the element with it too, which may be zero by symmetry. In the Born approximation the rate of scattering between them goes as its square. It isn't a mobility, and says nothing of scattering between other states. It's left out where the dopant mixes them strongly with further levels.", "known_error": "For 11 isovalent dopants in tetrahedral hosts and In₂O₃, HSE06's change of gap, with the lattice free, always had the measured sign, and a median error of 0.02 eV, or 18% (15 to 34% in the meta-GGAs). It missed our check on the differences between one host's dopants. In our tests on F in ZnO and Al in Si, a cutoff of 620 eV with finer grids moved the meta-GGAs' change of gap, Fermi level and mass by at most 1%. For Al in 54 atoms of Si, a finer k-mesh moved HSE06's by 3%, 1% and under 1%. The array's shape matters. For 147 dopants in two shapes of cell, scaled to one concentration, r²SCAN's change of gap differed by a median of 0.012 eV (28% of it), and for one in ten by over 0.04 eV, or more than its own size.", "HSE06, a screened hybrid": {"k_mesh": "2×2×2, shifted off Γ", "spin": "It was run without spin.", "outcome": "It gives no free carriers.", "undoped_gap_eV": 1.091, "gap_change_eV": -0.024, "conduction_edge": {"shift_eV": -0.036, "weight_kept_percent": 90, "on_the_dopant_percent": 1.6}, "valence_edge": {"shift_eV": -0.012, "weight_kept_percent": 96, "on_the_dopant_percent": 1.1}, "gap_between_the_cell's_filled_and_empty_bands_at_the_k_points_run_eV": 0.968, "next_valleys": [{"band": "conduction", "at": "L", "from_the_edge_when_undoped_eV": 0.427, "change_eV": -0.031}], "conduction_band_at_the_level_that_one_electron_for_each_dopant_would_reach": {"slope_over_the_undoped_band's": 0.96, "at_each_pair_of_k_points": [0.9, 0.9, 1.05, 0.94], "with_only_the_seven_nearest_put_down_to_the_array": 0.95, "with_the_array's_own_slowing": 0.89, "weight_kept_percent": 82, "on_the_dopant_percent": 2.3, "mostly_in_its_shell": "s", "on_the_replaced_atom_when_undoped_percent": 1.7}, "scattering_potential_for_electrons_eV_ang3": 42.0, "notes": ["The cell's own gap is narrower than that between these edges, since other states lie between them."]}, "r²SCAN, a meta-GGA": {"k_mesh": "6×6×6, shifted off Γ", "spin": "It was run without spin.", "outcome": "It gives no free carriers.", "undoped_gap_eV": 0.774, "gap_change_eV": -0.027, "conduction_edge": {"shift_eV": -0.043, "weight_kept_percent": 88, "on_the_dopant_percent": 1.8}, "valence_edge": {"shift_eV": -0.016, "weight_kept_percent": 96, "on_the_dopant_percent": 1.2}, "gap_between_the_cell's_filled_and_empty_bands_at_the_k_points_run_eV": 0.621, "next_valleys": [{"band": "conduction", "at": "L", "from_the_edge_when_undoped_eV": 0.421, "change_eV": -0.029}], "conduction_band_at_the_level_that_one_electron_for_each_dopant_would_reach": {"slope_over_the_undoped_band's": 0.94, "at_each_pair_of_k_points": [0.87, 0.88, 1.06, 0.93], "with_only_the_seven_nearest_put_down_to_the_array": 0.94, "with_the_array's_own_slowing": 0.87, "weight_kept_percent": 78, "on_the_dopant_percent": 2.8, "mostly_in_its_shell": "s", "on_the_replaced_atom_when_undoped_percent": 1.6}, "scattering_potential_for_electrons_eV_ang3": 43.0, "notes": ["The cell's own gap is narrower than that between these edges, since other states lie between them."]}, "TASK, a meta-GGA made for band gaps": {"k_mesh": "6×6×6, shifted off Γ", "spin": "It was run without spin.", "outcome": "It gives no free carriers.", "undoped_gap_eV": 1.106, "gap_change_eV": -0.045, "conduction_edge": {"shift_eV": -0.063, "weight_kept_percent": 81, "on_the_dopant_percent": 1.9, "split_between": [{"shift_eV": -0.063, "weight_percent": 81}, {"shift_eV": 0.101, "weight_percent": 12}]}, "valence_edge": {"shift_eV": -0.017, "weight_kept_percent": 96, "on_the_dopant_percent": 1.2}, "gap_between_the_cell's_filled_and_empty_bands_at_the_k_points_run_eV": 0.971, "next_valleys": [{"band": "conduction", "at": "L", "from_the_edge_when_undoped_eV": 0.541, "change_eV": null}], "conduction_band_at_the_level_that_one_electron_for_each_dopant_would_reach": {"slope_over_the_undoped_band's": 0.94, "at_each_pair_of_k_points": [0.86, 0.87, 1.06, 0.93], "with_only_the_seven_nearest_put_down_to_the_array": 0.94, "with_the_array's_own_slowing": 0.89, "weight_kept_percent": 76, "on_the_dopant_percent": 2.6, "mostly_in_its_shell": "s", "on_the_replaced_atom_when_undoped_percent": 1.6}, "scattering_potential_for_electrons_eV_ang3": 64.0, "notes": ["The cell's own gap is narrower than that between these edges, since other states lie between them."]}, "LAK, a meta-GGA made for gaps and bonding": {"k_mesh": "6×6×6, shifted off Γ", "spin": "It was run without spin.", "outcome": "It gives no free carriers.", "undoped_gap_eV": 1.112, "gap_change_eV": -0.034, "conduction_edge": {"shift_eV": -0.044, "weight_kept_percent": 86, "on_the_dopant_percent": 2.1, "split_between": [{"shift_eV": -0.044, "weight_percent": 86}, {"shift_eV": 0.093, "weight_percent": 7}]}, "valence_edge": {"shift_eV": -0.01, "weight_kept_percent": 96, "on_the_dopant_percent": 1.1}, "gap_between_the_cell's_filled_and_empty_bands_at_the_k_points_run_eV": 0.951, "next_valleys": [{"band": "conduction", "at": "L", "from_the_edge_when_undoped_eV": 0.451, "change_eV": -0.031}], "conduction_band_at_the_level_that_one_electron_for_each_dopant_would_reach": {"slope_over_the_undoped_band's": 0.93, "at_each_pair_of_k_points": [0.85, 0.86, 1.05, 0.92], "with_only_the_seven_nearest_put_down_to_the_array": 0.93, "with_the_array's_own_slowing": 0.86, "weight_kept_percent": 74, "on_the_dopant_percent": 3.4, "mostly_in_its_shell": "s", "on_the_replaced_atom_when_undoped_percent": 1.7}, "scattering_potential_for_electrons_eV_ang3": 41.0, "notes": ["The cell's own gap is narrower than that between these edges, since other states lie between them."]}, "agreement": "The methods agree on the number of free carriers. At the undoped lattice the gap narrows in HSE06, r²SCAN, TASK and LAK."}, "repeat_in_a_second_code": {"method": "This case was drawn to be run in PBEsol in both VASP and Quantum ESPRESSO 7.5 (PseudoDojo's norm-conserving potentials, at 90 Ry), on the same structure and k-points. That tests the programs and potentials, and not the functional or our unfolding, since both take VASP's weights. Nor are these strains predictions, as the atoms aren't at rest in PBEsol.", "gap_change_eV": {"VASP": -0.02, "Quantum ESPRESSO": -0.021}, "conduction_band's_slope_over_the_undoped_one's": {"VASP": 0.957, "Quantum ESPRESSO": 0.953, "difference_percent": 0}, "scattering_potential_for_electrons_eV_ang3": {"VASP": 41, "Quantum ESPRESSO": 42, "difference_percent": 2}, "linear_strain_over_the_dopants'_density_ang3": {"VASP": -8.97, "Quantum ESPRESSO": -8.58, "difference_percent": 4}}, "run_times": ["PBEsol bands of the doped cell in Quantum ESPRESSO (64 atoms): 1,528 s on 32 vCPUs (AMD EPYC).", "PBEsol bands of the undoped cell in Quantum ESPRESSO (64 atoms): 1,261 s on 32 vCPUs (AMD EPYC)."]}